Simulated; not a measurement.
{"formula": "Pd5Cu2Ag2", "space_group": "P-1", "property": "orbital make-up of the electronic states", "method": {"name": "r²SCAN, with Löwdin's projections of the states", "program": "our DFT code", "known_error": "In our tests on 61 crystals, our DFT code and VASP agreed within 0.05 eV on a centre and 1 point on a share nine times in ten, but another choice of orbitals often changes a share by 10 to 60% of itself, and typically moves a centre by 0.1 eV, or by 0.3 for an early metal's d and 0.7 for a metal's p."}, "notes": ["Our DFT code projects the states on free atoms' orbitals, made orthogonal by Löwdin's method, and our own script averages over energy, so counts and shares are approximate.", "A shell's centre is the mean energy of the middle 80% of its filled states, over all its element's atoms, and its marks are the means around their 10% and 90% points. Its count includes its share of the bonds, so a formally empty shell has one too.", "Energies are from the Fermi level, and states are counted down to −12 eV. A shell may have gaps between its marks, so its centre is a mean and needn't be a level. Weight in a distant band can pull a mark far out, and the centre too.", "Densities of states are of both spins, and are converged to about 5%, except beside narrow peaks and in dips. Those at the Fermi level are averaged over about 0.1 eV, so beside a steep edge they take in its tail.", "The rest of the states lies in shells that aren't named, such as most elements' outer s, or in no orbital, as between the atoms. Most metals' empty p shells aren't projected on, so their neighbours' counts and shares take in part of that weight."], "values": {"filled_shells": {"Pd 4d": {"electrons_per_atom": 9.4, "centre_eV": -2.26, "lower_mark_eV": -4.5, "upper_mark_eV": -0.5}, "Cu 3d": {"electrons_per_atom": 9.8, "centre_eV": -1.95, "lower_mark_eV": -3.4, "upper_mark_eV": -0.9}, "Ag 4d": {"electrons_per_atom": 9.8, "centre_eV": -4.38, "lower_mark_eV": -5.4, "upper_mark_eV": -2.0}}, "states_at_the_fermi_level_per_eV_per_atom": 0.6, "mean_states_per_eV_per_atom_in_ranges_from_the_fermi_level": {"−1.5 to 0 eV": 1.81, "−0.3 to 0 eV": 1.03, "0 to 0.3 eV": 0.36, "0 to 1.5 eV": 0.29}, "shares_at_the_fermi_level_percent": {"Pd 4d": 75, "Cu 3d": 7, "Ag 4d": 3, "the rest": 14}, "states_at_the_fermi_level_per_eV_per_atom_of_its_element": {"Pd 4d": 0.82, "Cu 3d": 0.2, "Ag 4d": 0.072}}, "structure": {"cell": {"a": 4.735, "b": 4.773, "c": 6.199, "alpha": 74.45, "beta": 81.65, "gamma": 81.17}, "sites": [["Pd", "1a", 0, 0, 0], ["Pd", "2i", 0.2292, 0.1215, 0.55], ["Pd", "2i", 0.4468, 0.22, 0.1089], ["Cu", "2i", 0.3308, 0.6767, 0.3279], ["Ag", "2i", 0.1179, 0.5563, 0.7678]], "relaxed_in": "r²SCAN", "starting_structure": "a calculated one from the Alexandria database"}, "ground_state": {"method": "r²SCAN", "program": "our DFT code", "energy_above_hull_meV_per_atom": 44, "magnetic_order": "none"}, "notes_on_the_results": {"notes": ["Within 1.5 eV of the Fermi level the density of states, per eV and atom and averaged over about 0.1 eV, is highest (2.25) at −1.15 eV. Within 1.5 eV of the Fermi level it is lowest (0.26) at +0.80 eV."]}, "run_times": {"this_property": ["Our DFT code, r²SCAN single point with density of states (9 atoms, 384 k-points, 2,310-point k-mesh for the density of states): 89 s on 16 vCPUs (Intel Xeon)."]}}